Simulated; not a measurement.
{"formula": "Na3LaCe2Se6", "space_group": "C2/m", "property": "relaxed structure and formation energy", "method": {"name": "r²SCAN+rVV10", "program": "dft", "known_error": "On compounds with a large volume per atom in our tests, it missed measured formation enthalpies by 0.06 eV per atom and volumes by 1.7% on average. Its competing phases and elements may have used any of our builds. Put on one zero, their energies agreed within 0.13 meV per atom in nine of ten, but about one magnetic run in fifty ended in another state."}, "notes": ["A learned potential took the relaxation's first steps, and DFT finished it. No distortion of lower symmetry was looked for, except any that an order of spins or orbitals brings, so the crystal may be unstable against one.", "The hull is built from a list of measured and predicted phases of these elements, in the same method. Most of those were relaxed by a learned potential and then loosely by DFT, which in a few left the potential's cell as it was.", "A label such as Na1 counts that element's sites, in the structure's order.", "The formation energy is relative to bcc Na, double hcp La, fcc Ce and trigonal Se.", "Our list of phases has no other structure of this formula, so none was compared.", "r²SCAN leaves the 4f electron of trivalent Ce at the Fermi level, which can make an insulator a metal. A partly filled 4f shell has several states in r²SCAN, and a calculation can end in one that is up to 0.1 eV per atom above the lowest.", "r²SCAN+rVV10 can choose the wrong magnetic order, or give one to a crystal that really has none.", "The moment on Ce is the spin alone, without the orbital moment, which opposes the spin and is usually larger."], "caution": "Some of these results are doubtful; see the notes after them.", "structure": {"cell": {"a": 7.479, "b": 12.954, "c": 7.28, "beta": 110.03}, "sites": [["Na", "2a", 0, 0, 0], ["Na", "4g", 0, 0.3332, 0], ["La", "2d", 0, 0.5, 0.5], ["Ce", "4h", 0, 0.1667, 0.5], ["Se", "4i", 0.2444, 0, 0.7413], ["Se", "8j", 0.2483, 0.332, 0.7407]], "relaxed_in": "r²SCAN+rVV10", "before_relaxation": {"source": "a calculated one from the Alexandria database", "space_group": "C2/m", "cell": {"a": 7.506, "b": 13.001, "c": 7.392, "beta": 109.79}, "sites": [["Na", "2a", 0, 0, 0], ["Na", "4g", 0, 0.3336, 0], ["La", "2d", 0, 0.5, 0.5], ["Ce", "4h", 0, 0.1667, 0.5], ["Se", "4i", 0.242, 0, 0.737], ["Se", "8j", 0.2472, 0.3315, 0.7361]]}}, "values": {"formation_energy_eV_per_atom": -1.97, "energy_above_hull_meV_per_atom": 0, "cohesive_energy_eV_per_atom": 4.68, "band_gap_eV": 0.99, "gap_is_direct": true, "least_direct_gap_eV": 0.99, "density_g_per_cm3": 4.82, "volume_Å3_per_atom": 27.61, "magnetic_order": "antiferromagnetic", "kind_of_order_is_decided_in_this_method": false, "net_moment_μB_per_formula_unit": 0.0, "dimensions_of_bonding": 3, "is_polar": false, "nearest_neighbours_Å": {"Ce–Se": 2.98, "La–Se": 3.0, "Na–Se": 3.04}, "neighbours": {"Na1": "6 Se (2 at 3.04 and 4 at 3.07 Å) [NaSe₆ octahedron]", "Na2": "6 Se (2 at 3.04 and 4 at 3.07 Å) [NaSe₆ octahedron]", "La": "6 Se (4 at 3.00 and 2 at 3.01 Å) [LaSe₆ octahedron]", "Ce": "6 Se at 2.98 Å [CeSe₆ octahedron]", "Se1": "2 Ce at 2.98 Å, 1 La at 3.01 Å and 3 Na (1 at 3.04 and 2 at 3.07 Å)", "Se2": "2 Ce at 2.98 Å, 1 La at 3.00 Å and 3 Na (1 at 3.04 and 2 at 3.07 Å)"}, "lowest_mixture_of_other_formulas": [{"formula": "NaCeSe2", "space_group": "R-3m", "share_of_atoms": 0.667, "formation_energy_eV_per_atom": -1.948, "structure_is_from": "the Materials Project"}, {"formula": "NaLaSe2", "space_group": "R-3m", "share_of_atoms": 0.333, "formation_energy_eV_per_atom": -2.013, "structure_is_from": "the Materials Project"}], "energy_above_that_mixture_meV_per_atom": 0}, "notes_on_the_results": {"notes": ["The lowest orders that were compared lie within 1 meV per magnetic atom of each other, so in this method the crystal would order only below about 10 K, if at all, unless other pairs of spins couple more strongly.", "Through its 6 Se, each Na shares edges with 6 Na, 2 La and 4 Ce, and corners with 2 La and 4 Ce. Through its 6 Se, La shares edges with 6 Na and 6 Ce, and corners with 6 Na. Through its 6 Se, Ce shares edges with 6 Na, 3 La and 3 Ce, and corners with 6 Na.", "The magnetic order is undecided, since the lowest states are too close to rank with confidence.", "The gap depends on the order: in r²SCAN+rVV10 and on the same k-points, another state, with a net moment of 2.0 μB per formula unit, has a gap that is 0.11 eV narrower.", "The band gap is direct, at the zone-boundary point k = (0, 1, 0). The valence bands are as high at Γ, to within 0.01 eV. Here k is in the reciprocal axes of the conventional cell.", "Beside the open 4f shell of trivalent Ce, the gap in r²SCAN+rVV10 usually opens at the 4f levels, and one of this size was typically a third of HSE06's in our tests."]}, "run_times": {"relaxation_and_ground_state": ["The learned potential PET-MAD, first guess at the structure, which DFT may not use (12 atoms): 13 s on 4 vCPUs (AMD EPYC).", "r²SCAN+rVV10 single point (12 atoms, 3×3×3 k-mesh, spin-polarised): 76 s on 4 vCPUs (Intel Xeon).", "r²SCAN+rVV10 single point, 11 runs (spin-polarised): from 26 s (12 atoms, 4×4×4 k-mesh, light settings) to 1.9 min (12 atoms, 5×5×5 k-mesh) on 16 vCPUs, summing to 9.2 min.", "r²SCAN+rVV10 relaxation (12 atoms, 4×4×4 k-mesh, spin-polarised, 6 steps): 2.1 min on 16 vCPUs (Intel Xeon).", "r²SCAN+rVV10 single point (12 atoms, 4×4×4 k-mesh, light settings): 14 s on 4 vCPUs (Intel Xeon).", "r²SCAN+rVV10 single point, 4 runs (24 atoms, 32 k-points, spin-polarised, light settings): 26 to 35 s each on 16 vCPUs (Intel Xeon), summing to 2.0 min.", "r²SCAN+rVV10 single point with band energies, 2 runs (12 atoms, 5×5×5 k-mesh, spin-polarised): 2.4 min (bands at 28 k-points) and 2.5 min (bands at 77 k-points) on 16 vCPUs.", "Together these used 5.0 vCPU-hours."]}}